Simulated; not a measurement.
{"formula": "MgAgIn2", "space_group": "R-3m", "property": "electric field gradients and quadrupole couplings", "method": {"name": "r²SCAN", "program": "dft", "known_error": "In our tests on 74 crystals, 83 quadrupole couplings of various elements lay typically 10% from the measured ones, and within 25% four times in five, though small ones can be far off."}, "notes": ["The gradients are for atoms at rest. Vzz is the tensor's principal value of largest size. A coupling is the size of eQVzz/h, for the isotope's tabulated quadrupole moment Q (Stone, IAEA, INDC(NDS)-0833, 2021).", "Spin–orbit coupling is left out, which can move the gradients at and beside In. In our tests it moved some heavy elements' by next to nothing, and Bi's in Bi₂Se₃ by over half."], "caution": "Some of these results are doubtful; see the notes after them.", "structure": {"cell": {"a": 3.311, "c": 27.754}, "sites": [["Mg", "3a", 0, 0, 0], ["Ag", "3b", 0, 0, 0.5], ["In", "6c", 0, 0, 0.2463]], "relaxed_in": "r²SCAN", "starting_structure": "a calculated one from the Alexandria database"}, "values": {"sites": {"Mg": {"Vzz_1e21_V_per_m2": -0.49, "asymmetry": 0.0, "isotope": "25Mg", "quadrupole_coupling_size_MHz": 2.35, "highest_NQR_line_MHz": 0.704}, "Ag": {"Vzz_1e21_V_per_m2": -3.45, "asymmetry": 0.0}, "In": {"Vzz_1e21_V_per_m2": -11.7, "asymmetry": 0.0, "Vzz_axis": "along c", "isotope": "115In", "quadrupole_coupling_size_MHz": 218, "highest_NQR_line_MHz": 36.4}}}, "ground_state": {"method": "r²SCAN", "program": "dft", "energy_above_hull_meV_per_atom": 67, "magnetic_order": "none"}, "notes_on_the_results": {"notes": ["By Löwdin's projections, In's p orbital along the axis of Vzz holds 1.10 electrons, and the two across it 0.68 each on average. These counts move charge from anions to cations, so they compare only between sites with like neighbours, and to about 0.03 electron. In our tests such counts followed large changes of a gradient, but not always those of about 10%.", "At Mg and Ag, a coarser mesh of k-points may change the gradient by up to a quarter, or by 0.04 × 10²¹ V/m² where it is small.", "The remaining notes are on the crystal's structure and ground state.", "Another structure of this formula, one from Alexandria in space group I4/mmm, lies 43 meV per atom below the crystal."]}, "run_times": {"this_property": ["r²SCAN single point with electric field gradients, 2 runs (4 atoms): 14 s (5,488 k-points) and 25 s (12,250 k-points) on 16 vCPUs (Intel Xeon).", "r²SCAN single point (4 atoms, 2,646 k-points): 31 s on 4 vCPUs (Intel Xeon).", "Together these used 12 vCPU-minutes."]}}